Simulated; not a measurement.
{"material": "amorphous Nb₂Si₂O₉ on InGaSb₂", "family": "amorphous insulators on silicon, germanium and other cubic channels", "design": {"channel": "InGaSb2", "host": "Si", "guest": "Nb", "share": 0.5, "nitrogen": 0}, "what": "one periodic stack of amorphous Nb₂Si₂O₉ and InGaSb₂(001), with two interfaces", "formula": "Ga24In24Nb26O129Sb40Si26", "method": "A stack is periodic, with two abrupt interfaces on InGaSb₂(001), and has no native oxide, interlayer, hydrogen or fixed charge. Both of the channel's faces end in Ga and In. The insulator has just enough extra anions to take the electrons of the faces' cut bonds. The channel is an unstrained, ordered cell of eight atoms, and not a random alloy. The insulator was melted and quenched between the faces by the learned potential PET-MAD, with every mass set to 25 u, under restraints that keep the channel whole, its back bonds free of anions, the anions apart and the film unpolarised. Then r²SCAN relaxed it for up to about eight steps at one k-point, with the channel's inner planes held, and lined up the two sides by the potentials at their atoms. The insulator's edges are medians over 6 cells of the glass alone, which PET-MAD quenched and r²SCAN relaxed. They are from PBE0 with 1/ε∞ of exact exchange, in one snapshot of PET-MAD's zero-point and 300 K vibrations. The channel's edges are HSE06's at r²SCAN's lattice, with the valence edge raised as spin–orbit coupling raises r²SCAN's. The code is our DFT code, but for the channel's lattice and spin–orbit shift and the glass's ε∞, which are VASP's.", "check_against_measurements": {"summary": "This method failed its check, against internal photoemission from one group on 12 channels and photoemission from seven groups on silicon. Between channels, a change in the insulator's conduction edge over the channel's valence edge was 0.68 eV off (root mean square), where 0.5 was allowed and predicting no change gives 0.70. A change of insulator was 0.69 eV off for electrons, against 0.64, and 0.87 for holes, against 0.92. Without silica, both were about twice as far off as predicting no change. Against internal photoemission, the conduction edges of insulators other than silica lay 0.5 eV too low on silicon, on average, and 0.5 eV too high on germanium. Barriers for holes were 0.7 eV too high on average, and Al₂O₃'s and HfO₂'s on silicon 0.9 to 2.3 eV too high. Nine of the alloy channels weren't compared, SiGe among them. The channel's gap, which the barrier for electrons subtracts, is unchecked, as are the density, the permittivity and the bonds.", "properties": {}}, "caveats": ["The potential feels no long-range field, and it sets where the ions near the interface end up, and so the interface's dipole. Melting eight pairs again in r²SCAN moved their mean barriers by up to 0.7 eV, and the standard errors leave that out.", "A stack has a gap if r²SCAN gives it over 0.3 eV at its one k-point. The others are averaged in, and the mean is unsound if they are the majority.", "By our own rule, a cell is partly crystallised if its cations' strongest Bragg peak is over half a perfect crystal's. Glassy ones have 0.15 to 0.4 of it, and some lie between.", "The hybrid's gaps of these glasses can miss those of real films by about 2 eV either way. Silica's is 9.9 eV against a measured 8.9 (Afanas'ev and Stesmans, 2000)."], "caution": "Some of these results are doubtful; see the notes after them.", "this_stack": {"electron_barrier_ev": 2.315, "hole_barrier_ev": 4.255, "r2scan_gap_at_one_k_point_ev": 0.9}, "mean_of_all_stacks": {"electron_barrier_ev": 2.028, "hole_barrier_ev": 4.547, "percent_with_a_gap": 90.0}, "partly_crystallised": false, "strongest_bragg_peak_of_the_cations": 0.169, "mean_atom_of_the_channel_faces": {"bonds_to_insulator_anions": 2.188, "bonds_to_insulator_cations": 0.188, "bonds_along_the_face": 0.0, "share_with_under_four_bonds": 0.062}, "largest_force_left_ev_angstrom": 0.126, "quench_ps": 13.8, "structure_from_learned_potential": {"lattice_angstrom": [[12.697, 0.0, 0.0], [0.0, 12.697, 0.0], [0.0, 0.0, 35.796]], "sites_fractional": [["Ga", 0.947, 0.9495, 0.4479], ["In", 0.2635, 0.2261, 0.4422], ["Ga", 0.0242, 0.4953, 0.4299], ["In", 0.1888, 0.7118, 0.4526], ["Ga", 0.5547, 0.9552, 0.4486], ["In", 0.7544, 0.2596, 0.4393], ["Ga", 0.5225, 0.5137, 0.4304], ["In", 0.7454, 0.7315, 0.4336], ["Sb", 0.1399, 0.3593, 0.3946], ["Sb", 0.4118, 0.1056, 0.4051], ["Sb", 0.0994, 0.8653, 0.4038], ["Sb", 0.3671, 0.632, 0.4028], ["Sb", 0.6128, 0.3646, 0.3934], ["Sb", 0.8865, 0.1167, 0.402], ["Sb", 0.6238, 0.8627, 0.3895], ["Sb", 0.8935, 0.6194, 0.3941], ["Ga", 0.0013, 0.2475, 0.3551], ["In", 0.2524, 0.0005, 0.3603], ["Ga", 0.001, 0.7519, 0.353], ["In", 0.2546, 0.504, 0.3536], ["Ga", 0.4886, 0.2356, 0.354], ["In", 0.754, 0.0065, 0.3536], ["Ga", 0.4869, 0.7428, 0.3539], ["In", 0.7501, 0.4985, 0.3534], ["Sb", 0.1164, 0.125, 0.3104], ["Sb", 0.3836, 0.375, 0.3104], ["Sb", 0.1164, 0.625, 0.3104], ["Sb", 0.3836, 0.875, 0.3104], ["Sb", 0.6164, 0.125, 0.3104], ["Sb", 0.8836, 0.375, 0.3104], ["Sb", 0.6164, 0.625, 0.3104], ["Sb", 0.8836, 0.875, 0.3104], ["Ga", 0.0, 0.0, 0.266], ["In", 0.25, 0.25, 0.266], ["Ga", 0.0, 0.5, 0.266], ["In", 0.25, 0.75, 0.266], ["Ga", 0.5, 0.0, 0.266], ["In", 0.75, 0.25, 0.266], ["Ga", 0.5, 0.5, 0.266], ["In", 0.75, 0.75, 0.266], ["Sb", 0.1164, 0.375, 0.2217], ["Sb", 0.3836, 0.125, 0.2217], ["Sb", 0.1164, 0.875, 0.2217], ["Sb", 0.3836, 0.625, 0.2217], ["Sb", 0.6164, 0.375, 0.2217], ["Sb", 0.8836, 0.125, 0.2217], ["Sb", 0.6164, 0.875, 0.2217], ["Sb", 0.8836, 0.625, 0.2217], ["Ga", 0.0, 0.25, 0.1774], ["In", 0.25, 0.0, 0.1774], ["Ga", 0.0, 0.75, 0.1774], ["In", 0.25, 0.5, 0.1774], ["Ga", 0.5, 0.25, 0.1774], ["In", 0.75, 0.0, 0.1774], ["Ga", 0.5, 0.75, 0.1774], ["In", 0.75, 0.5, 0.1774], ["Sb", 0.1164, 0.125, 0.133], ["Sb", 0.3836, 0.375, 0.133], ["Sb", 0.1164, 0.625, 0.133], ["Sb", 0.3836, 0.875, 0.133], ["Sb", 0.6164, 0.125, 0.133], ["Sb", 0.8836, 0.375, 0.133], ["Sb", 0.6164, 0.625, 0.133], ["Sb", 0.8836, 0.875, 0.133], ["Ga", 0.9974, 0.0011, 0.0903], ["In", 0.2442, 0.2596, 0.0898], ["Ga", 0.992, 0.5058, 0.0884], ["In", 0.2533, 0.746, 0.0901], ["Ga", 0.5096, 0.9907, 0.093], ["In", 0.747, 0.2584, 0.086], ["Ga", 0.5028, 0.4954, 0.0858], ["In", 0.7403, 0.7571, 0.0873], ["Sb", 0.1196, 0.3932, 0.0447], ["Sb", 0.4032, 0.1339, 0.0591], ["Sb", 0.1299, 0.8876, 0.0511], ["Sb", 0.3754, 0.6318, 0.0404], ["Sb", 0.6357, 0.3995, 0.0392], ["Sb", 0.8914, 0.1265, 0.0438], ["Sb", 0.6099, 0.8871, 0.0404], ["Sb", 0.8742, 0.6328, 0.0438], ["Ga", 0.0536, 0.2243, 0.009], ["In", 0.2832, 0.0109, 0.0132], ["Ga", 0.0104, 0.7647, 0.0102], ["In", 0.2038, 0.5537, 0.9954], ["Ga", 0.5221, 0.2452, 0.0121], ["In", 0.7294, 0.0383, 0.9973], ["Ga", 0.453, 0.7945, 0.9996], ["In", 0.7741, 0.5396, 0.9797], ["Nb", 0.254, 0.193, 0.7664], ["Nb", 0.0712, 0.0219, 0.5776], ["O", 0.2326, 0.0217, 0.8634], ["O", 0.0482, 0.5918, 0.6516], ["O", 0.3986, 0.278, 0.9865], ["O", 0.6286, 0.6129, 0.444], ["O", 0.7921, 0.3785, 0.9675], ["Si", 0.3431, 0.0485, 0.5733], ["O", 0.4762, 0.641, 0.608], ["Si", 0.0495, 0.8781, 0.9353], ["Nb", 0.2359, 0.9478, 0.8185], ["O", 0.3926, 0.1769, 0.7502], ["O", 0.9833, 0.4645, 0.9513], ["O", 0.8198, 0.9543, 0.6851], ["O", 0.9699, 0.4522, 0.5244], ["O", 0.0455, 0.9828, 0.6274], ["O", 0.9867, 0.9725, 0.9129], ["Nb", 0.8681, 0.0531, 0.9009], ["Nb", 0.3336, 0.1517, 0.8629], ["O", 0.0151, 0.2531, 0.9618], ["O", 0.9897, 0.0511, 0.7101], ["O", 0.3579, 0.303, 0.8698], ["Si", 0.9116, 0.202, 0.8206], ["Si", 0.081, 0.1135, 0.4864], ["O", 0.197, 0.5183, 0.5381], ["O", 0.1424, 0.1164, 0.4476], ["Si", 0.1423, 0.4099, 0.7306], ["O", 0.837, 0.8656, 0.4661], ["O", 0.3955, 0.0161, 0.8231], ["O", 0.7769, 0.9501, 0.8759], ["O", 0.4326, 0.4995, 0.6668], ["O", 0.7559, 0.5019, 0.6975], ["O", 0.0254, 0.6802, 0.7848], ["Nb", 0.5264, 0.9523, 0.8235], ["Nb", 0.5222, 0.7626, 0.7411], ["Si", 0.2368, 0.2219, 0.5342], ["Si", 0.8733, 0.2348, 0.6588], ["Si", 0.8457, 0.9051, 0.5761], ["Nb", 0.1198, 0.2831, 0.613], ["O", 0.9294, 0.9959, 0.5645], ["O", 0.2888, 0.7818, 0.5539], ["O", 0.2567, 0.8304, 0.4894], ["O", 0.2568, 0.1769, 0.9084], ["Si", 0.6609, 0.584, 0.7092], ["O", 0.1489, 0.8286, 0.745], ["O", 0.5819, 0.2531, 0.7685], ["O", 0.5598, 0.1125, 0.716], ["Si", 0.3344, 0.6938, 0.8054], ["Si", 0.5053, 0.2157, 0.7341], ["O", 0.5356, 0.8489, 0.787], ["O", 0.6648, 0.9746, 0.4816], ["O", 0.3762, 0.9762, 0.5379], ["O", 0.119, 0.9084, 0.5437], ["Nb", 0.0259, 0.4255, 0.8599], ["O", 0.176, 0.4435, 0.6887], ["O", 0.6689, 0.7673, 0.9206], ["O", 0.4793, 0.3152, 0.7073], ["O", 0.1216, 0.5244, 0.7487], ["O", 0.234, 0.0327, 0.7777], ["O", 0.0645, 0.4999, 0.8164], ["O", 0.2385, 0.0039, 0.5959], ["O", 0.7768, 0.9464, 0.6115], ["O", 0.1876, 0.1684, 0.9936], ["O", 0.8107, 0.1305, 0.6435], ["Nb", 0.3185, 0.9447, 0.9272], ["Nb", 0.533, 0.1033, 0.9328], ["O", 0.3323, 0.1662, 0.5578], ["Nb", 0.924, 0.3397, 0.4957], ["O", 0.9918, 0.8692, 0.9754], ["Nb", 0.4031, 0.8383, 0.5215], ["O", 0.3524, 0.8865, 0.9782], ["O", 0.786, 0.2145, 0.8088], ["O", 0.9218, 0.8861, 0.7479], ["O", 0.3715, 0.8019, 0.6365], ["O", 0.139, 0.4349, 0.6188], ["O", 0.914, 0.1177, 0.8544], ["O", 0.851, 0.1764, 0.9256], ["Si", 0.7365, 0.8775, 0.4966], ["O", 0.1471, 0.1633, 0.7323], ["O", 0.8481, 0.6848, 0.6421], ["Si", 0.7629, 0.0126, 0.6498], ["O", 0.0932, 0.8975, 0.8168], ["Nb", 0.5048, 0.3216, 0.8739], ["Si", 0.5618, 0.695, 0.5797], ["Nb", 0.6684, 0.9116, 0.9103], ["O", 0.8771, 0.6423, 0.9472], ["O", 0.6284, 0.0534, 0.8106], ["O", 0.6367, 0.0894, 0.8993], ["O", 0.0764, 0.6564, 0.9843], ["O", 0.6115, 0.3927, 0.66], ["O", 0.2535, 0.1994, 0.8187], ["O", 0.7864, 0.2933, 0.4955], ["O", 0.7357, 0.523, 0.6241], ["Si", 0.5506, 0.0018, 0.6931], ["O", 0.997, 0.0194, 0.4879], ["O", 0.7719, 0.9795, 0.9445], ["O", 0.1094, 0.7183, 0.5149], ["O", 0.255, 0.6012, 0.6487], ["O", 0.0896, 0.5705, 0.4678], ["O", 0.1581, 0.4061, 0.8816], ["Nb", 0.6388, 0.2047, 0.8141], ["O", 0.5136, 0.496, 0.4824], ["O", 0.2596, 0.3678, 0.9432], ["O", 0.0048, 0.8587, 0.6831], ["O", 0.3658, 0.0863, 0.961], ["O", 0.514, 0.2607, 0.9209], ["Si", 0.2358, 0.4603, 0.9133], ["O", 0.9208, 0.3981, 0.4487], ["O", 0.4416, 0.6959, 0.4949], ["Nb", 0.0784, 0.569, 0.5271], ["O", 0.7708, 0.8878, 0.5395], ["O", 0.5964, 0.1452, 0.9814], ["O", 0.2322, 0.3407, 0.7533], ["O", 0.2735, 0.2738, 0.4958], ["O", 0.219, 0.223, 0.6373], ["O", 0.3376, 0.5204, 0.8966], ["O", 0.6698, 0.7178, 0.6026], ["O", 0.6523, 0.6563, 0.6713], ["O", 0.1583, 0.1158, 0.5234], ["Si", 0.0924, 0.8873, 0.6522], ["O", 0.9914, 0.2545, 0.6443], ["O", 0.1736, 0.5504, 0.9366], ["O", 0.5126, 0.7954, 0.5571], ["O", 0.9604, 0.1533, 0.7814], ["O", 0.555, 0.9556, 0.9446], ["O", 0.048, 0.7617, 0.9161], ["O", 0.8072, 0.3404, 0.6486], ["O", 0.4497, 0.7079, 0.6968], ["O", 0.2248, 0.6324, 0.7987], ["O", 0.0132, 0.2258, 0.4914], ["Si", 0.5853, 0.6717, 0.9332], ["Si", 0.5173, 0.4246, 0.6884], ["Si", 0.7318, 0.4363, 0.6577], ["Si", 0.7287, 0.6483, 0.6345], ["O", 0.5965, 0.6098, 0.5474], ["Si", 0.9305, 0.9399, 0.7066], ["O", 0.1715, 0.9254, 0.9365], ["O", 0.6458, 0.5712, 0.9488], ["O", 0.1757, 0.3003, 0.5615], ["O", 0.0979, 0.784, 0.6253], ["Nb", 0.0106, 0.6182, 0.9331], ["O", 0.5636, 0.8917, 0.7166], ["O", 0.0378, 0.3361, 0.7312], ["O", 0.3094, 0.8161, 0.8157], ["O", 0.5172, 0.642, 0.8961], ["O", 0.8753, 0.224, 0.7043], ["O", 0.4283, 0.9921, 0.6791], ["O", 0.0127, 0.6125, 0.5746], ["O", 0.3587, 0.8432, 0.8995], ["Si", 0.1108, 0.5849, 0.7876], ["O", 0.4179, 0.0556, 0.8962], ["Nb", 0.3958, 0.6426, 0.6527], ["O", 0.9989, 0.557, 0.8836], ["Nb", 0.9108, 0.3389, 0.9414], ["Nb", 0.9821, 0.6915, 0.6168], ["O", 0.4099, 0.6971, 0.7683], ["O", 0.5033, 0.4658, 0.8611], ["O", 0.6448, 0.3082, 0.851], ["O", 0.9112, 0.8, 0.5863], ["O", 0.9803, 0.3069, 0.8272], ["Nb", 0.0412, 0.8252, 0.7737], ["O", 0.397, 0.6344, 0.8379], ["O", 0.052, 0.1608, 0.5837], ["O", 0.2077, 0.9223, 0.6664], ["Si", 0.4368, 0.5692, 0.8738], ["Si", 0.1871, 0.8133, 0.5286], ["Nb", 0.3396, 0.9397, 0.6413], ["O", 0.4565, 0.8937, 0.4769], ["O", 0.5681, 0.8935, 0.8674], ["O", 0.6377, 0.0104, 0.6604], ["Nb", 0.5647, 0.6273, 0.4961], ["O", 0.6445, 0.6757, 0.7415], ["O", 0.6787, 0.7615, 0.4892], ["O", 0.5024, 0.721, 0.9616], ["O", 0.9123, 0.3673, 0.8894], ["O", 0.4904, 0.1941, 0.8409], ["Si", 0.1523, 0.5173, 0.6525], ["Nb", 0.9967, 0.1886, 0.7327], ["O", 0.5641, 0.5054, 0.7196], ["O", 0.4259, 0.0205, 0.6062], ["Nb", 0.2873, 0.2241, 0.9591]]}, "structure_after_r2scan": {"lattice_angstrom": [[12.697, 0.0, 0.0], [0.0, 12.697, 0.0], [0.0, 0.0, 35.796]], "sites_fractional": [["Ga", 0.9476, 0.9528, 0.4476], ["In", 0.2674, 0.2286, 0.4419], ["Ga", 0.0304, 0.4988, 0.4319], ["In", 0.1991, 0.7036, 0.4485], ["Ga", 0.5466, 0.9562, 0.4477], ["In", 0.7482, 0.2443, 0.4418], ["Ga", 0.526, 0.51, 0.4301], ["In", 0.747, 0.7309, 0.433], ["Sb", 0.1402, 0.3593, 0.3956], ["Sb", 0.4148, 0.1069, 0.4053], ["Sb", 0.1007, 0.8626, 0.4044], ["Sb", 0.3718, 0.6272, 0.4018], ["Sb", 0.6183, 0.3602, 0.3944], ["Sb", 0.8859, 0.1153, 0.4016], ["Sb", 0.6234, 0.8608, 0.3897], ["Sb", 0.8988, 0.6213, 0.3951], ["Ga", 0.0013, 0.2488, 0.355], ["In", 0.2518, 0.9988, 0.3615], ["Ga", 0.003, 0.7537, 0.3525], ["In", 0.2539, 0.5023, 0.3531], ["Ga", 0.4915, 0.2374, 0.3536], ["In", 0.7527, 0.0051, 0.3533], ["Ga", 0.4886, 0.7429, 0.353], ["In", 0.7533, 0.4997, 0.3544], ["Sb", 0.1164, 0.125, 0.3104], ["Sb", 0.3836, 0.375, 0.3104], ["Sb", 0.1164, 0.625, 0.3104], ["Sb", 0.3836, 0.875, 0.3104], ["Sb", 0.6164, 0.125, 0.3104], ["Sb", 0.8836, 0.375, 0.3104], ["Sb", 0.6164, 0.625, 0.3104], ["Sb", 0.8836, 0.875, 0.3104], ["Ga", 0.0, 0.0, 0.266], ["In", 0.25, 0.25, 0.266], ["Ga", 0.0, 0.5, 0.266], ["In", 0.25, 0.75, 0.266], ["Ga", 0.5, 0.0, 0.266], ["In", 0.75, 0.25, 0.266], ["Ga", 0.5, 0.5, 0.266], ["In", 0.75, 0.75, 0.266], ["Sb", 0.1164, 0.375, 0.2217], ["Sb", 0.3836, 0.125, 0.2217], ["Sb", 0.1164, 0.875, 0.2217], ["Sb", 0.3836, 0.625, 0.2217], ["Sb", 0.6164, 0.375, 0.2217], ["Sb", 0.8836, 0.125, 0.2217], ["Sb", 0.6164, 0.875, 0.2217], ["Sb", 0.8836, 0.625, 0.2217], ["Ga", 0.0, 0.25, 0.1774], ["In", 0.25, 0.0, 0.1774], ["Ga", 0.0, 0.75, 0.1774], ["In", 0.25, 0.5, 0.1774], ["Ga", 0.5, 0.25, 0.1774], ["In", 0.75, 0.0, 0.1774], ["Ga", 0.5, 0.75, 0.1774], ["In", 0.75, 0.5, 0.1774], ["Sb", 0.1164, 0.125, 0.133], ["Sb", 0.3836, 0.375, 0.133], ["Sb", 0.1164, 0.625, 0.133], ["Sb", 0.3836, 0.875, 0.133], ["Sb", 0.6164, 0.125, 0.133], ["Sb", 0.8836, 0.375, 0.133], ["Sb", 0.6164, 0.625, 0.133], ["Sb", 0.8836, 0.875, 0.133], ["Ga", 0.9948, 0.0044, 0.0898], ["In", 0.2454, 0.2593, 0.0901], ["Ga", 0.9884, 0.509, 0.0882], ["In", 0.2538, 0.746, 0.0896], ["Ga", 0.5072, 0.9938, 0.0932], ["In", 0.7464, 0.2607, 0.0852], ["Ga", 0.5031, 0.4948, 0.0855], ["In", 0.7401, 0.7567, 0.087], ["Sb", 0.1184, 0.3934, 0.0458], ["Sb", 0.3969, 0.129, 0.0571], ["Sb", 0.129, 0.8904, 0.051], ["Sb", 0.3732, 0.6293, 0.0389], ["Sb", 0.6343, 0.4004, 0.0372], ["Sb", 0.891, 0.1293, 0.0413], ["Sb", 0.6098, 0.8904, 0.0415], ["Sb", 0.872, 0.6341, 0.0419], ["Ga", 0.0538, 0.2304, 0.007], ["In", 0.2779, 0.0083, 0.0094], ["Ga", 0.0086, 0.7704, 0.0097], ["In", 0.1959, 0.5525, 0.9967], ["Ga", 0.5192, 0.2418, 0.0127], ["In", 0.7281, 0.0377, 0.9965], ["Ga", 0.4606, 0.7904, 0.0006], ["In", 0.7879, 0.5393, 0.975], ["Nb", 0.2509, 0.1955, 0.7626], ["Nb", 0.0698, 0.026, 0.5737], ["O", 0.2242, 0.031, 0.8558], ["O", 0.0436, 0.5963, 0.6521], ["O", 0.3971, 0.2793, 0.9868], ["O", 0.6296, 0.6129, 0.4428], ["O", 0.7767, 0.3624, 0.9691], ["Si", 0.3433, 0.0438, 0.5697], ["O", 0.475, 0.6374, 0.6059], ["Si", 0.0585, 0.8859, 0.9346], ["Nb", 0.2306, 0.9486, 0.8128], ["O", 0.3891, 0.1765, 0.746], ["O", 0.9401, 0.4821, 0.9531], ["O", 0.816, 0.9525, 0.6827], ["O", 0.9786, 0.4441, 0.5255], ["O", 0.0453, 0.9852, 0.6235], ["O", 0.9887, 0.9758, 0.9119], ["Nb", 0.8685, 0.054, 0.8994], ["Nb", 0.3292, 0.1497, 0.8597], ["O", 0.0141, 0.2743, 0.9613], ["O", 0.979, 0.0552, 0.7099], ["O", 0.3523, 0.3108, 0.8621], ["Si", 0.9016, 0.2076, 0.8198], ["Si", 0.0869, 0.1146, 0.4849], ["O", 0.1988, 0.5289, 0.5432], ["O", 0.1543, 0.1114, 0.4475], ["Si", 0.1392, 0.4128, 0.7293], ["O", 0.8354, 0.8703, 0.4655], ["O", 0.3927, 0.0132, 0.8192], ["O", 0.7746, 0.9574, 0.8742], ["O", 0.4266, 0.4947, 0.6633], ["O", 0.7513, 0.4995, 0.6948], ["O", 0.0271, 0.6806, 0.7849], ["Nb", 0.5229, 0.9507, 0.8185], ["Nb", 0.5162, 0.7556, 0.738], ["Si", 0.2409, 0.2225, 0.5339], ["Si", 0.8684, 0.2361, 0.6574], ["Si", 0.8436, 0.9063, 0.5738], ["Nb", 0.1152, 0.2815, 0.6115], ["O", 0.9287, 0.9955, 0.5616], ["O", 0.2856, 0.7838, 0.5543], ["O", 0.2501, 0.8137, 0.4891], ["O", 0.2616, 0.1833, 0.9047], ["Si", 0.6544, 0.5788, 0.7066], ["O", 0.1488, 0.829, 0.7442], ["O", 0.5758, 0.2534, 0.7647], ["O", 0.5575, 0.1052, 0.7143], ["Si", 0.335, 0.6944, 0.8056], ["Si", 0.5025, 0.2115, 0.7298], ["O", 0.5347, 0.8454, 0.783], ["O", 0.6576, 0.9744, 0.4806], ["O", 0.3712, 0.973, 0.5335], ["O", 0.1219, 0.9135, 0.5408], ["Nb", 0.0136, 0.4313, 0.8601], ["O", 0.1704, 0.4475, 0.6874], ["O", 0.6605, 0.7715, 0.9155], ["O", 0.4806, 0.3075, 0.7011], ["O", 0.1229, 0.5255, 0.7491], ["O", 0.2331, 0.0322, 0.7723], ["O", 0.065, 0.5028, 0.8176], ["O", 0.2381, 0.0054, 0.5933], ["O", 0.7762, 0.95, 0.6091], ["O", 0.1863, 0.1726, 0.99], ["O", 0.8041, 0.1319, 0.6433], ["Nb", 0.3309, 0.9358, 0.9261], ["Nb", 0.5254, 0.1054, 0.9318], ["O", 0.3369, 0.1642, 0.5565], ["Nb", 0.9284, 0.3384, 0.4949], ["O", 0.0034, 0.878, 0.975], ["Nb", 0.3986, 0.8315, 0.5195], ["O", 0.3604, 0.8797, 0.977], ["O", 0.7751, 0.2166, 0.8096], ["O", 0.9191, 0.8827, 0.7447], ["O", 0.3696, 0.7969, 0.6357], ["O", 0.1258, 0.4338, 0.6181], ["O", 0.9109, 0.123, 0.8537], ["O", 0.8499, 0.1757, 0.9259], ["Si", 0.733, 0.8795, 0.495], ["O", 0.1379, 0.1666, 0.7308], ["O", 0.8427, 0.691, 0.6426], ["Si", 0.7591, 0.0124, 0.6478], ["O", 0.0863, 0.9009, 0.8136], ["Nb", 0.4928, 0.3271, 0.8721], ["Si", 0.5601, 0.6947, 0.578], ["Nb", 0.6621, 0.9161, 0.9073], ["O", 0.8805, 0.6755, 0.9482], ["O", 0.6203, 0.0569, 0.8068], ["O", 0.6301, 0.0924, 0.8985], ["O", 0.0745, 0.6603, 0.9845], ["O", 0.6093, 0.3957, 0.6549], ["O", 0.2514, 0.2013, 0.8142], ["O", 0.7919, 0.2881, 0.4959], ["O", 0.7374, 0.5273, 0.6215], ["Si", 0.5456, 0.9969, 0.69], ["O", 0.0013, 0.0223, 0.4873], ["O", 0.7641, 0.9799, 0.9429], ["O", 0.0951, 0.7183, 0.5222], ["O", 0.2497, 0.5976, 0.6447], ["O", 0.0985, 0.5731, 0.4697], ["O", 0.1428, 0.4018, 0.8829], ["Nb", 0.627, 0.208, 0.8114], ["O", 0.5207, 0.4931, 0.4822], ["O", 0.2646, 0.3705, 0.941], ["O", 0.0047, 0.865, 0.6802], ["O", 0.3661, 0.0878, 0.9594], ["O", 0.4902, 0.2549, 0.9181], ["Si", 0.2225, 0.4599, 0.9126], ["O", 0.9244, 0.4066, 0.45], ["O", 0.4401, 0.6892, 0.4947], ["Nb", 0.078, 0.5682, 0.5294], ["O", 0.7662, 0.8905, 0.5381], ["O", 0.5915, 0.142, 0.9796], ["O", 0.231, 0.3427, 0.7502], ["O", 0.2766, 0.276, 0.4958], ["O", 0.2127, 0.222, 0.6368], ["O", 0.3134, 0.5318, 0.8939], ["O", 0.6653, 0.7223, 0.602], ["O", 0.6457, 0.6531, 0.6692], ["O", 0.1602, 0.1179, 0.5233], ["Si", 0.0908, 0.8892, 0.6483], ["O", 0.9885, 0.2502, 0.6446], ["O", 0.1545, 0.539, 0.9388], ["O", 0.5079, 0.7941, 0.556], ["O", 0.952, 0.1624, 0.7805], ["O", 0.5399, 0.9525, 0.9396], ["O", 0.0586, 0.7692, 0.9155], ["O", 0.8056, 0.3418, 0.645], ["O", 0.4419, 0.6975, 0.6954], ["O", 0.2269, 0.629, 0.8004], ["O", 0.0233, 0.2289, 0.4877], ["Si", 0.5928, 0.6702, 0.9337], ["Si", 0.5139, 0.4203, 0.6835], ["Si", 0.73, 0.4379, 0.654], ["Si", 0.7254, 0.6513, 0.6331], ["O", 0.6, 0.6107, 0.5464], ["Si", 0.927, 0.9412, 0.7042], ["O", 0.1807, 0.9348, 0.9357], ["O", 0.667, 0.5701, 0.9393], ["O", 0.1815, 0.3, 0.562], ["O", 0.0941, 0.7842, 0.6223], ["Nb", 0.0063, 0.6314, 0.933], ["O", 0.5557, 0.8848, 0.7126], ["O", 0.0329, 0.3412, 0.7312], ["O", 0.3062, 0.817, 0.8131], ["O", 0.4922, 0.6464, 0.9064], ["O", 0.867, 0.2317, 0.7033], ["O", 0.4238, 0.9933, 0.6755], ["O", 0.9985, 0.6041, 0.5763], ["O", 0.3528, 0.8318, 0.8971], ["Si", 0.1124, 0.5852, 0.7882], ["O", 0.4098, 0.0491, 0.8932], ["Nb", 0.3903, 0.638, 0.6494], ["O", 0.9909, 0.5618, 0.8847], ["Nb", 0.8941, 0.337, 0.9413], ["Nb", 0.9758, 0.692, 0.6159], ["O", 0.4099, 0.6909, 0.7683], ["O", 0.4946, 0.4748, 0.8686], ["O", 0.6276, 0.3196, 0.8458], ["O", 0.9063, 0.8005, 0.5849], ["O", 0.9642, 0.3156, 0.8269], ["Nb", 0.0379, 0.8243, 0.7713], ["O", 0.4004, 0.6444, 0.8399], ["O", 0.0448, 0.1651, 0.581], ["O", 0.2063, 0.922, 0.6629], ["Si", 0.4235, 0.5785, 0.8776], ["Si", 0.1816, 0.809, 0.5291], ["Nb", 0.338, 0.9362, 0.6376], ["O", 0.4502, 0.8852, 0.4742], ["O", 0.5666, 0.8994, 0.8634], ["O", 0.6338, 0.0064, 0.6577], ["Nb", 0.5672, 0.6262, 0.495], ["O", 0.6383, 0.6684, 0.7395], ["O", 0.6785, 0.7615, 0.4883], ["O", 0.5476, 0.7126, 0.9726], ["O", 0.9007, 0.3736, 0.8903], ["O", 0.4848, 0.1914, 0.8398], ["Si", 0.1445, 0.5184, 0.6508], ["Nb", 0.9886, 0.1945, 0.7313], ["O", 0.559, 0.4979, 0.7161], ["O", 0.4269, 0.0098, 0.6018], ["Nb", 0.2907, 0.2271, 0.9571]]}, "definitions": "The barrier for holes is the channel's valence edge less the insulator's, and that for electrons is the insulator's conduction edge less the channel's. By our own rule, the glass's valence edge passes over one filled level for every 20 anions, which in oxides usually puts it 0.2 to 0.7 eV under the highest, and with nitrogen can put it further. Its conduction edge passes over up to as many empty levels that are spread over fewer than ten atoms.", "notes_on_the_results": {"caveats": ["The channel has next to no gap in this calculation, and any that the real one has would lower the barrier for electrons."]}, "run_times": ["r²SCAN and HSE06 on the channel's crystal in our DFT code (8 atoms): 296 s on 16 vCPUs (Intel Xeon).", "melt, quench and vibrations of the glass with PET-MAD, 6 runs (104 atoms): 958 to 1,610 s each on 4 vCPUs (AMD EPYC, Intel Xeon).", "r²SCAN relaxation of the glass in our DFT code, 6 runs (104 atoms): 196 to 941 s each on 16 vCPUs (AMD EPYC, Intel Xeon).", "levels of the glass in our DFT code, once with HSE06 and twice with dielectric-dependent PBE0, 6 runs (104 atoms): 243 to 630 s each on 16 vCPUs (AMD EPYC, Intel Xeon).", "melt and quench of the insulator on the channel with PET-MAD, 10 runs (269 atoms): 855 to 1,498 s each on 16 vCPUs (AMD EPYC, Intel Xeon).", "r²SCAN relaxation of the stack in our DFT code, 10 runs (269 atoms): 431 to 799 s each on 16 vCPUs (AMD EPYC, Intel Xeon)."]}